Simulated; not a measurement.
{"formula": "Li4RhHfO6", "space_group": "C2", "property": "effective masses", "method": {"name": "r²SCAN without spin–orbit coupling or phonons, as the bare bands' conductivity masses, averaged over each edge's carriers at 300 K", "program": "The DFT code and BoltzTraP2 26.3.1"}, "notes": ["A carrier's mass is the harmonic mean over directions.", "The distance to the next band is the least at one k-point, among the states within 0.1 eV of the edge.", "The masses are averaged over magnetic domains.", "A density-of-states mass is that of one band with both spins which would hold as many carriers.", "The moments are held in their order, which a real crystal may have lost at 300 K. Another order, even of nearly the same energy, can halve or double a heavy mass.", "Coordinates of k are in the reciprocal axes of the conventional cell.", "The remaining notes are on the crystal's structure and ground state.", "The magnetic orders were compared without spin–orbit coupling, which is strong on Rh, and can change which is lowest.", "r²SCAN can choose the wrong magnetic order, or give one to a crystal that really has none."], "caution": "Some of these results are doubtful; see the notes after them.", "structure": {"cell": {"a": 5.163, "b": 8.975, "c": 5.158, "beta": 108.72}, "sites": [["Li", "2a", 0, 0, 0], ["Li", "2a", 0, 0.3132, 0], ["Li", "2a", 0, 0.6839, 0], ["Li", "2b", 0, 0.1611, 0.5], ["Rh", "2b", 0, 0.8281, 0.5], ["Hf", "2b", 0, 0.4981, 0.5], ["O", "4c", 0.2338, 0.6658, 0.7428], ["O", "4c", 0.2429, 0.8326, 0.2668], ["O", "4c", 0.2423, 0.9863, 0.7355]], "relaxed_in": "r²SCAN", "starting_structure": "a calculated one from the Open Quantum Materials Database"}, "values": {"electron_mass_mₑ": 8.3, "electron_masses_by_direction_mₑ": {"at 11° from [101]": 6.4, "along b": 8.8, "at 11° from [10−1]": 11}, "electron_density_of_states_mass_mₑ": 7.7, "effective_density_of_conduction_states_at_300_K_per_cm3": 5.3e+20, "conduction_bottom_at": "near k = (0.23, 0.77, 0.27)", "distance_to_the_next_conduction_band_of_its_spin_eV": 2.38, "distance_to_the_conduction_bottom_of_the_other_spin_eV": 2.11, "hole_mass_mₑ": 4.5, "hole_masses_by_direction_mₑ": {"along b": 3.1, "at 9° from the normal to the bc plane": 4.4, "at 9° from c": 8.8}, "hole_density_of_states_mass_mₑ": 4.2, "effective_density_of_valence_states_at_300_K_per_cm3": 2.2e+20, "valence_top_at": "zone-boundary point k = (0.5, 0.5, 0)", "distance_to_the_next_valence_band_of_its_spin_eV": 0.14, "distance_to_the_valence_top_of_the_other_spin_eV": 0.21}, "ground_state": {"method": "r²SCAN", "program": "dft", "energy_above_hull_meV_per_atom": 29, "magnetic_order": "ferromagnetic", "kind_of_order_is_decided_in_this_method": false}, "notes_on_the_results": {"notes": ["The gap of these bands, 0.26 eV, is well under HSE06's, 1.72, but HSE06 can overstate the gaps of such compounds, so either may be the nearer.", "The real crystal may be a metal, without these band edges.", "The remaining notes are on the crystal's structure and ground state.", "The magnetic order is undecided, since an order that lay near or below parallel spins in rougher runs has no final run on this structure.", "A distortion to a lower symmetry strains the crystal by up to 0.3% and shifts atoms by up to 0.04 Å, which is averaged out in the structure that is given.", "Without a U, the gap in r²SCAN of a compound with moments on an open d shell can be several times too narrow."], "on_the_method": {"known_error": "We have no test on magnets or on bands as narrow as its electrons' and holes', whose masses depend strongly on the functional, and whose real carriers often hop as small polarons."}}, "run_times": {"this_property": ["r²SCAN single point with band energies, 5 runs (12 atoms, 7×7×7 k-mesh, spin-polarised): from 39 s (bands at 1 k-point) to 71 s (bands at 320 k-points) on 16 vCPUs (Intel Xeon), summing to 4.5 min.", "BoltzTraP2, band interpolation and Boltzmann transport (12 atoms, 5 bands, 497 irreducible k-points): 5 s on 4 vCPUs (AMD EPYC).", "Together these used 72 vCPU-minutes."]}}